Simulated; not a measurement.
{"material": "amorphous Zr₈₃Hf₁₀Al₇ oxide", "nominal_atomic_percent": {"Al": 2.36, "Hf": 3.37, "O": 66.27, "Zr": 27.99}, "how_its_cells_were_made": "The learned potential PET-MAD-S 1.6 cooled 6 melts of about 99 atoms (starting temperature 3700 to 4300 K) at 82 to 280 K/ps, with its pressure corrected to DFT's, to 45% of their starting temperature, and then to 300 K in a few ps. VASP, in r²SCAN+rVV10 without spin, then relaxed each glass's atoms and volume at 0 K. Springs kept the hot anions from pairing. So fast a quench leaves more disorder than a real glass has, and the composition may really crystallise or unmix.", "cell": "Number 3 of 6. One cell's values scatter about the glass's.", "atoms_in_the_cell": {"Al": 2, "Hf": 3, "O": 65, "Zr": 28}, "structure": {"method": "A learned potential's quench, last relaxed in r²SCAN+rVV10 by our DFT code.", "cubic_cell_side_angstrom": 10.492, "positions_angstrom": {"Al": [[0.49, 10.41, 2.78], [6.84, 5.66, 3.83]], "Hf": [[3.89, 6.06, 4.73], [8.01, 7.9, 0.64], [4.82, 3.67, 6.9]], "O": [[8.46, 2.34, 0.61], [4.89, 0.85, 3.6], [6.63, 0.99, 9.31], [9.96, 1.34, 3.02], [7.58, 9.47, 4.15], [5.29, 0.45, 0.72], [10.1, 9.49, 4.06], [4.79, 5.4, 8.07], [0.55, 1.67, 0.42], [9.14, 10.08, 6.67], [5.15, 8.88, 3.35], [9.32, 1.03, 8.73], [6.45, 3.67, 10.28], [4.33, 2.55, 8.36], [6.83, 0.91, 5.53], [7.59, 7.92, 6.3], [7.23, 8.01, 9.04], [2.18, 7.38, 8.7], [0.2, 6.97, 3.68], [1.93, 6.68, 0.79], [7.3, 6.01, 0.3], [0.15, 4.67, 6.13], [2.26, 2.23, 3.46], [2.44, 7.23, 6.13], [1.59, 9.91, 6.22], [4.99, 3.29, 2.35], [5.23, 7.27, 5.77], [5.2, 6.13, 3.04], [3.2, 1.85, 0.58], [8.12, 3.02, 4.56], [4.4, 2.33, 5.49], [8.17, 5.7, 5.05], [7.7, 5.47, 7.88], [5.66, 4.62, 5.01], [2.55, 4.88, 3.4], [1.54, 1.84, 8.63], [2.94, 9.13, 0.62], [6.89, 3.05, 7.16], [10.22, 6.89, 8.7], [1.6, 1.95, 5.85], [0.52, 9.85, 1.09], [9.63, 3.8, 8.51], [8.16, 9.83, 1.43], [1.85, 4.82, 8.72], [9.31, 9.02, 9.78], [1.53, 4.16, 0.92], [9.89, 7.19, 1.05], [4.64, 7.97, 8.51], [2.9, 7.47, 3.59], [1.18, 9.7, 8.76], [4.06, 9.81, 5.96], [7.36, 1.45, 2.94], [6.0, 8.6, 0.88], [2.04, 10.02, 3.52], [6.35, 9.85, 7.47], [10.48, 4.12, 3.32], [9.37, 1.98, 6.31], [10.3, 7.6, 6.21], [9.61, 4.55, 0.79], [4.06, 4.24, 0.19], [3.77, 10.41, 8.91], [4.59, 6.62, 0.53], [7.74, 7.07, 2.91], [3.01, 4.64, 5.97], [7.23, 4.39, 2.62]], "Zr": [[1.47, 3.71, 4.8], [0.78, 8.06, 10.26], [5.7, 5.03, 1.24], [9.02, 8.36, 7.77], [8.68, 0.75, 4.6], [1.38, 8.35, 4.7], [1.03, 6.13, 7.28], [4.01, 7.98, 1.93], [6.27, 10.25, 2.32], [3.42, 5.92, 9.56], [2.99, 3.32, 1.98], [5.98, 2.57, 4.08], [2.96, 9.03, 7.63], [0.52, 5.7, 1.99], [5.98, 9.31, 5.47], [6.19, 6.87, 7.6], [8.82, 7.7, 4.45], [7.57, 1.09, 7.52], [0.43, 0.88, 7.25], [3.12, 0.81, 4.83], [8.87, 3.14, 2.45], [8.59, 4.11, 6.33], [2.12, 0.39, 10.3], [0.72, 3.37, 9.71], [9.29, 0.57, 0.19], [5.05, 2.23, 10.13], [8.19, 4.46, 9.78], [5.6, 9.61, 9.5]]}}, "density": {"method": "The volume that VASP's r²SCAN+rVV10 gave after the learned potential's quench.", "known_error": "It was 4% from the measured density (root mean square) in 45 oxide glasses and dense films.", "g_per_cm3": 6.01}, "thermal_conductivity": {"method": "Calculated by the harmonic theory of Allen and Feldman, in r²SCAN+rVV10 without spin, by our plane-wave PAW DFT code. That relaxed the cell's atoms again at its volume, to 0.003 eV/Å, and found its force constants by perturbation theory, at 500 eV and Γ. They were interpolated to 4×4×4 wavevectors, with the long-ranged forces of the Born charges. A mode's diffusivity sums its couplings to the others by the heat flux, and we gave that sum's delta function a Gaussian's standard deviation of 1.2 meV, which is four spacings of the lower half of the modes. The modes have Bose–Einstein statistics, and the structure is frozen at every temperature. Anharmonicity, the long free paths of sound waves, any electrons' heat and a film's interfaces are left out.", "known_error": "It usually reads low, and it failed its check on films. For about 55 bulk oxide glasses at room temperature, it gave a median 0.8 of the measured value, and 0.65 to 1.1 for eight in ten. About a quarter of those were measured as diffusivities, which we multiplied by our own heat capacities. For 19 oxide and nitride films the median was 0.8 too, but that range was 0.5 to 1.6, and it predicted the changes between one laboratory's films no better than assuming none. In–Zn and In–Ga–Zn oxides read 0.45 to 0.75, and no oxide of Hf or Zr could be checked. Other temperatures are nearly unchecked, and the cold values can be much lower still, as Si₃N₄'s was at 100 K.", "at_300_k_w_per_m_k": 1.1, "along_x_y_and_z_at_300_k_w_per_m_k": [1.11, 1.13, 1.08], "by_temperature_w_per_m_k": {"100 K": 0.515, "150 K": 0.745, "200 K": 0.91, "250 K": 1.02, "300 K": 1.1, "400 K": 1.2, "500 K": 1.26, "600 K": 1.29}}, "dielectric_response": {"method": "Perturbation theory in r²SCAN+rVV10 by our DFT code, on a shifted 2×2×2 mesh, with the ions' part from the harmonic modes at Γ. One soft mode can dominate that part in a cell.", "known_error": "These weren't themselves checked against measurements. In 356 oxide cells both constants were a median 2% above those of a method in VASP, whose static constant erred by about 25% against measured oxides. That one was 1.6 to 1.8 times too high for five of nine films with much La or Zr, and only 0.4 to 0.6 of the four highest measured constants, those of Nb₂O₅, SrTa₂O₆, LaLuO₃ and a bismuth borate.", "electronic_dielectric_constant": 4.82, "static_dielectric_constant": 25.9, "mean_born_charges_e": {"Al": 3.04, "Hf": 5.35, "O": -2.58, "Zr": 5.19}}, "notes_on_the_results": {"remarks": ["3 of the 6 melts showed Bragg peaks at first, and ended amorphous only when cooled again, faster."]}, "run_times": ["r²SCAN+rVV10 relaxation, perturbation theory with a field and Allen–Feldman sums in our DFT code (98 atoms): 534 s on 16 vCPUs (AMD EPYC)."]}